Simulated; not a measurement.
{"formula": "Ni3RhSe6", "space_group": "R3", "property": "plasma frequency and Fermi velocity", "method": {"name": "r²SCAN", "program": "The DFT code and BoltzTraP2 26.3.1", "known_error": "In our tests on 28 metals, its plasma frequencies missed the measured ones by 13% in the median and were mostly too high, most of all in the magnets Fe and FeSn, at 1.7 and 2.6 times the measured."}, "notes": ["BoltzTraP2 interpolated the bands from 2256 irreducible k-points. The sums over the Fermi surface are at 300 K, without spin–orbit coupling. The plasma frequency is Drude's, unscreened. All electrons are taken to have one mean free path λ, which isn't calculated. Correlations that make electrons heavier are left out.", "These are the figures of the magnetic order that is given, and can change much with that order.", "The remaining notes are on the crystal's structure and ground state.", "Without a U, r²SCAN can turn an insulating sulfide or selenide with moments into a metal, as r²SCAN did GaV₄S₈ in our tests, though most such metals had no gap in HSE06 either.", "r²SCAN can give a metal moments that are too large, or that the real one lacks, and can choose the wrong order."], "values": {"plasma_frequency_eV": 1.19, "rms_fermi_velocity_1e5_m_per_s": 1.89, "resistivity_times_mean_free_path_1e-16_ohm_m2": 75.6, "lowest_plasma_frequency_eV": 1.13, "highest_plasma_frequency_eV": 1.29, "resistivity_times_mean_free_path_along_best_axis_1e-16_ohm_m2": 70.9, "resistivity_times_mean_free_path_along_worst_axis_1e-16_ohm_m2": 78.1}, "structure": {"cell": {"a": 6.196, "c": 16.139}, "sites": [["Ni", "3a", 0, 0, 0], ["Ni", "3a", 0, 0, 0.1962], ["Ni", "3a", 0, 0, 0.5009], ["Rh", "3a", 0, 0, 0.697], ["Se", "9b", 0.0052, 0.6957, 0.5962], ["Se", "9b", 0.0091, 0.3088, 0.0984]], "relaxed_in": "r²SCAN", "starting_structure": "a calculated one from the Alexandria database"}, "ground_state": {"method": "r²SCAN", "program": "dft", "energy_above_hull_meV_per_atom": 62, "magnetic_order": "antiferromagnetic"}, "notes_on_the_results": {"notes": ["The plasma frequency is 1.13 eV in the ab plane and 1.29 along c, with a root mean square of 1.19. On their own k-mesh, these sums have 0.27 states per eV and atom at the Fermi level.", "The resistivity times λ is 78.1 × 10⁻¹⁶ Ω m² in the ab plane and 70.9 along c, with a harmonic mean of 75.6."]}, "run_times": {"this_property": ["r²SCAN single point with band energies, 15 runs (20 atoms, 256 k-points, spin-polarised): from 65 s (bands at 46 k-points) to 5.6 min (bands at 376 k-points) on 16 vCPUs, summing to 54 min.", "BoltzTraP2, band interpolation and Boltzmann transport, 5 runs (20 atoms, 14 bands): from 4 s (46 irreducible k-points) to 34 s (2,256 irreducible k-points) on 4 vCPUs (AMD EPYC), summing to 54 s.", "Together these used 14 vCPU-hours."]}}